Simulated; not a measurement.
{"series": "Wet etching by H₂O₂, as an oxidant, with no further water molecules: M(OH)₂(H₂O)–AsH₂", "what_changes": "the element M", "about": "These values are gathered from the members' own records, and the series may have further members that aren't given here. A pair of members is compared in the methods that have both. The methods disagree on it if two put it in opposite orders, each by more than any stated margin, and it's otherwise too close to tell if one is within that margin. Signs are counted likewise. A percentage is null where the mean size is within the margin. Agreement between methods doesn't show that they're right.", "quantities": [{"quantity": "the free-energy barrier at 25 °C, in kJ/mol, as the largest rise from the separate reactants, their complex or an intermediate", "methods_and_checks": ["Each cluster is a free molecule, whose name gives the bond that breaks after a dash, or as atoms 1 and 2 of its SMILES, and one step's rate isn't a film's etch rate. The functionals' values are def2-TZVPD single points by PySCF 2.15.1, in SMD water unless another continuum is named, on B3LYP-D4's structures, which a learned potential proposed, and with B3LYP-D4's vibrations. Any CCSD(T) is Psi4 1.11's DLPNO, with MP2's correction to the basis limit and ωB97M-V's solvation. The separate reactants are the cluster alone, and the etchant with its waters, each at 1 mol/L but for water, which is pure. Every method's barrier is along the path whose top is the lowest found by ωB97M-V, though it may start from a minimum beside that path, and every method's highest free energy is on that same path, which needn't be the lowest by the other methods. These calculations missed their check against measurements. ωB97M-V's barriers are 13 kJ/mol (17%) off on average for molecules in water, and order 49 of 53 clearly different pairs rightly, but its differences are about as far off as the measured ones are large. Against films' etch rates it's 27 kJ/mol (30%) off for Si, Ge and their compounds, and 44 (54%) too low for metals' oxides. It orders only 24 of 35 clear pairs of films rightly, and wrongly makes nitride faster than silica in dilute HF, and Ge slower than Si in H₂O₂.", "A metal starts with at most four neighbours here, fewer than it has in many solids, and so may react far more easily than its film. Its levels include its uptake of water, which is taken to be fast, so they aren't like for like with a nonmetal's. It can take up only the case's own few waters, which it shares with any second metal, so it may still have too few.", "In our oxidations by peroxides, ωB97M-V is on average 14 kJ/mol (about 12% of the barrier) above CCSD(T) at 100 highest saddles whose O–O is over 1.7 Å, by up to 49, but on average level with it at 292 shorter ones. So a barrier with a long O–O is probably too high, and its choice between two mechanisms with unlike O–O lengths is unreliable.", "The products' complex is the lowest oxidised form that was found, which may lie further steps beyond the last saddle."], "members": [{"member": "Ga(OH)₂(H₂O)–AsH₂", "note": "Oxidation in several steps. Its record lists a doubt.", "ωB97M-V": 125.6, "PBE0-D3(BJ)": 102.2, "r²SCAN-D4": 65.5, "LC-ωPBE-D3(BJ)": 145.8, "ωB97M-V in C-PCM": 123.9}, {"member": "In(OH)₂(H₂O)–AsH₂", "note": "Oxidation in several steps. Its record lists a doubt.", "ωB97M-V": 127.8, "PBE0-D3(BJ)": 100.5, "r²SCAN-D4": 72.2, "LC-ωPBE-D3(BJ)": 145.7, "CCSD(T)": 102.4, "ωB97M-V in C-PCM": 134.4}]}, {"quantity": "the path's highest free energy above the separate reactants at 25 °C, in kJ/mol", "methods_and_checks": ["Each cluster is a free molecule, whose name gives the bond that breaks after a dash, or as atoms 1 and 2 of its SMILES, and one step's rate isn't a film's etch rate. The functionals' values are def2-TZVPD single points by PySCF 2.15.1, in SMD water unless another continuum is named, on B3LYP-D4's structures, which a learned potential proposed, and with B3LYP-D4's vibrations. Any CCSD(T) is Psi4 1.11's DLPNO, with MP2's correction to the basis limit and ωB97M-V's solvation. The separate reactants are the cluster alone, and the etchant with its waters, each at 1 mol/L but for water, which is pure. Every method's barrier is along the path whose top is the lowest found by ωB97M-V, though it may start from a minimum beside that path, and every method's highest free energy is on that same path, which needn't be the lowest by the other methods. These calculations missed their check against measurements. ωB97M-V's barriers are 13 kJ/mol (17%) off on average for molecules in water, and order 49 of 53 clearly different pairs rightly, but its differences are about as far off as the measured ones are large. Against films' etch rates it's 27 kJ/mol (30%) off for Si, Ge and their compounds, and 44 (54%) too low for metals' oxides. It orders only 24 of 35 clear pairs of films rightly, and wrongly makes nitride faster than silica in dilute HF, and Ge slower than Si in H₂O₂.", "A metal starts with at most four neighbours here, fewer than it has in many solids, and so may react far more easily than its film. Its levels include its uptake of water, which is taken to be fast, so they aren't like for like with a nonmetal's. It can take up only the case's own few waters, which it shares with any second metal, so it may still have too few.", "In our oxidations by peroxides, ωB97M-V is on average 14 kJ/mol (about 12% of the barrier) above CCSD(T) at 100 highest saddles whose O–O is over 1.7 Å, by up to 49, but on average level with it at 292 shorter ones. So a barrier with a long O–O is probably too high, and its choice between two mechanisms with unlike O–O lengths is unreliable.", "The products' complex is the lowest oxidised form that was found, which may lie further steps beyond the last saddle."], "members": [{"member": "Ga(OH)₂(H₂O)–AsH₂", "ωB97M-V": 125.6, "PBE0-D3(BJ)": 102.2, "r²SCAN-D4": 65.5, "LC-ωPBE-D3(BJ)": 145.8, "ωB97M-V in C-PCM": 123.9}, {"member": "In(OH)₂(H₂O)–AsH₂", "ωB97M-V": 127.8, "PBE0-D3(BJ)": 98.7, "r²SCAN-D4": 65.2, "LC-ωPBE-D3(BJ)": 145.7, "CCSD(T)": 102.4, "ωB97M-V in C-PCM": 134.2}]}, {"quantity": "the free energy of the whole reaction with the neutral reagent, between separate molecules with no explicit water at 25 °C, in kJ/mol", "methods_and_checks": ["Each cluster is a free molecule, whose name gives the bond that breaks after a dash, or as atoms 1 and 2 of its SMILES, and one step's rate isn't a film's etch rate. The functionals' values are def2-TZVPD single points by PySCF 2.15.1, in SMD water unless another continuum is named, on B3LYP-D4's structures, which a learned potential proposed, and with B3LYP-D4's vibrations. Any CCSD(T) is Psi4 1.11's DLPNO, with MP2's correction to the basis limit and ωB97M-V's solvation. The separate reactants are the cluster alone, and the etchant with its waters, each at 1 mol/L but for water, which is pure.", "Against eight measured equilibria, ωB97M-V's net reactions are 28 kJ/mol (109%) too favourable for the four in which HF replaces a borate's OH, and 6 (47%) off on average for the rest."], "members": [{"member": "Ga(OH)₂(H₂O)–AsH₂", "note": "The form of [OH][Ga]([OH])(<-[OH2])[O][AsH2] that is used has OH(As)(Ga) and OH(Ga) in place of the named form's O(As)(Ga) and OH₂(Ga), since none was found that is clearly lower by ωB97M-V.", "ωB97M-V": -310.3, "PBE0-D3(BJ)": -292.1, "r²SCAN-D4": -298.9, "LC-ωPBE-D3(BJ)": -309.0, "CCSD(T)": -316.4, "ωB97M-V in C-PCM": -293.4}, {"member": "In(OH)₂(H₂O)–AsH₂", "note": "The form of [OH][In]([OH])(<-[OH2])[O][AsH2] that is used has OH(As)(In) and OH(In) in place of the named form's O(As)(In) and OH₂(In), since none was found that is clearly lower by ωB97M-V.", "ωB97M-V": -264.9, "PBE0-D3(BJ)": -246.2, "r²SCAN-D4": -252.5, "LC-ωPBE-D3(BJ)": -268.7, "CCSD(T)": -273.3, "ωB97M-V in C-PCM": -247.3}], "agreement": {"margin": 4.0, "all methods": {"on_each_member's_sign": {"agree": 2, "disagree": 0}, "on_each_pair's_order": {"agree": 1, "disagree": 0}}, "PBE0-D3(BJ) against ωB97M-V": {"on_each_member's_sign": {"agree": 2, "disagree": 0}, "on_each_pair's_order": {"agree": 1, "disagree": 0}, "mean_difference": 18.4, "mean_absolute_difference_as_percent_of_the_mean_size": 6.4, "mean_absolute_difference_in_changes_between_members_as_percent_of_their_mean_size": 1.1}, "r²SCAN-D4 against ωB97M-V": {"on_each_member's_sign": {"agree": 2, "disagree": 0}, "on_each_pair's_order": {"agree": 1, "disagree": 0}, "mean_difference": 11.9, "mean_absolute_difference_as_percent_of_the_mean_size": 4.1, "mean_absolute_difference_in_changes_between_members_as_percent_of_their_mean_size": 2.2}, "LC-ωPBE-D3(BJ) against ωB97M-V": {"on_each_member's_sign": {"agree": 2, "disagree": 0}, "on_each_pair's_order": {"agree": 1, "disagree": 0}, "mean_difference": -1.25, "mean_absolute_difference_as_percent_of_the_mean_size": 0.9, "mean_absolute_difference_in_changes_between_members_as_percent_of_their_mean_size": 11.2}, "CCSD(T) against ωB97M-V": {"on_each_member's_sign": {"agree": 2, "disagree": 0}, "on_each_pair's_order": {"agree": 1, "disagree": 0}, "mean_difference": -7.25, "mean_absolute_difference_as_percent_of_the_mean_size": 2.5, "mean_absolute_difference_in_changes_between_members_as_percent_of_their_mean_size": 5.1}, "ωB97M-V in C-PCM against ωB97M-V": {"on_each_member's_sign": {"agree": 2, "disagree": 0}, "on_each_pair's_order": {"agree": 1, "disagree": 0}, "mean_difference": 17.2, "mean_absolute_difference_as_percent_of_the_mean_size": 6.0, "mean_absolute_difference_in_changes_between_members_as_percent_of_their_mean_size": 1.5}}}]}